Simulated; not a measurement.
{"formula": "Na3Ca2TaO6", "space_group": "Fddd", "property": "Seebeck coefficient against doping and temperature", "of": {"carriers": "electrons"}, "method": {"name": "Boltzmann equation at a constant relaxation time, on HSE06's bands with spin–orbit coupling, as our own script fitted them to its levels and r²SCAN's", "program": "The DFT code and BoltzTraP2 26.3.1", "known_error": "In our only tests with gaps over 1 eV in r²SCAN, on three oxides and TiCoSb, whose gaps reach 2.2 eV, it fell short of all 14 measured coefficients, typically by a third. Our checks add no k-points between the lines that a note describes, so a value can occasionally be off by several times what they show, above all where many bands cross near an edge, as in a supercell."}, "notes": ["Each mass is that of one parabolic band with as many electrons and the same conductivity or Seebeck coefficient.", "The values without an axis are for grains of all orientations side by side.", "While one sign of carrier conducts, the coefficient depends on how the relaxation time changes with energy, and not on its length. The second set of values has scattering in proportion to the density of states, which in doped crystals missed measurements by more, nearly always falling short, and sometimes had the wrong sign.", "Doping only moves the Fermi level in the static crystal's bands, which is crude at 10²¹ per cm³. Phonon drag and polarons are left out, and whether the crystal can be so doped or so heated isn't calculated.", "The remaining notes are on the crystal's structure and ground state.", "In a wide-gap oxide of Ti, V, Nb, Ta, Mo or W, the gap in r²SCAN is typically 0 to 15% below the measured edge of absorption, by our tests."], "values": {"net_doping_per_cm3": [1e+18, 1e+19, 1e+20, 1e+21], "seebeck_coefficient_microvolt_per_K": {"300 K": [-524, -329, -159, -76], "600 K": [-659, -462, -274, -123], "900 K": [-729, -531, -336, -157]}, "seebeck_coefficient_with_scattering_by_density_of_states_microvolt_per_K": {"300 K": [-461, -265, -87, 0], "600 K": [-559, -361, -170, -25], "900 K": [-629, -431, -236, -64]}, "seebeck_coefficient_by_axis_microvolt_per_K": {"a": {"300 K": [-527, -331, -161, -83], "600 K": [-667, -470, -282, -132], "900 K": [-738, -540, -345, -165]}, "b": {"300 K": [-525, -330, -161, -80], "600 K": [-665, -468, -280, -126], "900 K": [-735, -537, -342, -162]}, "c": {"300 K": [-520, -324, -151, -56], "600 K": [-638, -441, -251, -95], "900 K": [-702, -504, -309, -128]}}, "conductivity_over_relaxation_time_1e18_per_ohm_m_s": {"300 K": [0.023, 0.23, 2.1, 15], "600 K": [0.017, 0.17, 1.6, 12], "900 K": [0.012, 0.12, 1.2, 9.4]}, "conductivity_over_relaxation_time_by_axis_1e18_per_ohm_m_s": {"a": {"300 K": [0.035, 0.35, 3.3, 23], "600 K": [0.027, 0.27, 2.6, 20], "900 K": [0.02, 0.2, 1.9, 16]}, "b": {"300 K": [0.015, 0.15, 1.4, 10], "600 K": [0.011, 0.11, 1.1, 8.5], "900 K": [0.0083, 0.083, 0.81, 6.7]}, "c": {"300 K": [0.019, 0.19, 1.7, 9.9], "600 K": [0.013, 0.13, 1.2, 7.6], "900 K": [0.0081, 0.08, 0.77, 5.6]}}, "fermi_level_above_the_conduction_band_bottom_eV": {"300 K": [-0.09, -0.03, 0.05, 0.18], "600 K": [-0.26, -0.14, -0.01, 0.15], "900 K": [-0.46, -0.28, -0.1, 0.1]}, "conductivity_mass_in_electron_masses": {"300 K": [1.2, 1.2, 1.3, 1.9], "600 K": [1.7, 1.7, 1.7, 2.3], "900 K": [2.3, 2.3, 2.4, 3.0]}, "seebeck_mass_in_electron_masses": {"300 K": [1.3, 1.3, 1.4, 2.6], "600 K": [1.8, 1.8, 1.9, 2.3], "900 K": [2.1, 2.1, 2.1, 2.2]}, "highest_power_factor_over_relaxation_time_1e10_W_per_m_K2_s": {"300 K": 8.8, "600 K": 19, "900 K": 24}, "doping_at_that_power_factor_per_cm3": {"300 K": 7e+20, "600 K": 7e+20, "900 K": 8e+20}, "seebeck_coefficient_at_that_power_factor_microvolt_per_K": {"300 K": -87, "600 K": -148, "900 K": -177}, "with_a_coefficient_of_at_least_100_microvolt_per_K": {"highest_power_factor_over_relaxation_time_1e10_W_per_m_K2_s": {"300 K": 8.2}, "doping_at_that_power_factor_per_cm3": {"300 K": 5e+20}, "seebeck_coefficient_at_that_power_factor_microvolt_per_K": {"300 K": -101}}, "gap_of_these_bands_eV": 5.92}, "structure": {"origin_choice": 2, "cell": {"a": 6.573, "b": 9.459, "c": 19.596}, "sites": [["Na", "8a", 0.125, 0.125, 0.125], ["Na", "16g", 0.125, 0.125, 0.2885], ["Ca", "16g", 0.125, 0.125, 0.4556], ["Ta", "8b", 0.125, 0.125, 0.625], ["O", "16f", 0.125, 0.4125, 0.125], ["O", "32h", 0.0907, 0.3712, 0.8014]], "relaxed_in": "r²SCAN", "starting_structure": "a measured one from the Crystallography Open Database"}, "ground_state": {"method": "r²SCAN", "program": "dft", "energy_above_hull_meV_per_atom": 0, "magnetic_order": "none"}, "notes_on_the_results": {"notes": ["The bands are r²SCAN's, corrected by a fit to HSE06's own levels at 36 k-points. Near the edges the fit misses a point that is left out of it by about 3 meV, on average.", "The bands have a gap of 5.92 eV, against a gap of 4.81 eV in r²SCAN with spin–orbit coupling.", "Within 0.3 eV of their bottom, the conduction bands have minima at Γ (one valley), at the zone-boundary point k = (0, 1, 0) (one valley, shared by 2 bands, 0.13 eV higher) and at Γ (one valley, 0.23 eV higher). Here k is in the reciprocal axes of the conventional cell. Valleys with a barrier of under 15 meV between them count as one. Where two bands cross, the interpolation can make the crossing look like a valley.", "The sums count the calculated bands' states within 1.2 eV of the band edges, with BoltzTraP2's limit on the Fermi function's argument (fd._FD_XMAX) set to 60. For the second set, our script finds the mean squared velocity at each energy in bins of 0.005 meV, on up to eight randomly shifted k-meshes.", "BoltzTraP2 interpolated the bands from 307 k-points that symmetry leaves distinct, and misses further points near the edges by about 1 meV. The crystal's lattice planes lie up to 9.8 Å apart, so each k-point near a band edge was put on a line of 12 across the zone, at right angles to those planes. As a check, the sums were repeated with lines of half as many, and with a Fourier series that is smoother from one line to the next, each time with other random shifts. That changes the given tables of Seebeck coefficients and conductivities by 4% or less, with a coefficient's size taken as at least 86 μV/K and at most 500.", "The highest power factor is sought among the dopings of 10¹⁷ to 10²¹ per cm³ that give the coefficient the carriers' own sign, and leave the Fermi level within 0.5 eV of the gap. At 300 K its coefficient is under 100 μV/K in size, so the carriers' own conduction of heat would leave a poor thermoelectric."]}, "run_times": {"this_property": ["r²SCAN+SOC single point with band energies, 6 runs (24 atoms, 32 k-points): from 12 s (bands at 4 k-points) to 38 s (bands at 44 k-points) on 16 vCPUs, summing to 2.3 min.", "Gaussian-process model of a hybrid's correction to the bands, 3 runs: 1 to 2 s each on 4 vCPUs (Intel Xeon), summing to 5 s.", "HSE06+SOC single point with band energies, 4 runs (24 atoms, 15 k-points, light settings): from 47 s (bands at 6 k-points) to 1.8 min (bands at 9 k-points) on 32 vCPUs, summing to 4.6 min.", "r²SCAN+SOC single point with band energies, 3 runs (24 atoms, 32 k-points): from 2.0 min (bands at 70 k-points) to 2.6 min (bands at 71 k-points) on 16 vCPUs (Intel Xeon), summing to 7.0 min.", "BoltzTraP2, band interpolation and Boltzmann transport, 3 runs (24 atoms, 25 bands): from 29 s (307 irreducible k-points) to 36 s (167 irreducible k-points) on 4 vCPUs (AMD EPYC), summing to 99 s.", "BoltzTraP2, band interpolation and search for valleys (24 atoms, 25 bands, 101 irreducible k-points): 4 s on 4 vCPUs (AMD EPYC).", "Together these used 5.1 vCPU-hours."]}}